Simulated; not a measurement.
{"series": "Ions by the loss of L from GeH2L (L neutral), in the gas", "what_changes": "the ligand L", "about": "These values are gathered from the members' own records, and the series may have further members that aren't given here. A pair of members is compared in the methods that have both. The methods disagree on it if two put it in opposite orders, each by more than any stated margin, and it's otherwise too close to tell if one is within that margin. Signs are counted likewise. A percentage is null where the mean size is within the margin. Agreement between methods doesn't show that they're right.", "quantities": [{"quantity": "the threshold at 0 K of dissociative ionisation, in eV", "methods_and_checks": ["A threshold is the least energy that an electron has to bring for the parts at rest, with no barrier or resonance calculated, and a negative one means that the step gives out energy. Single points in PySCF, in a triple-zeta basis with diffuse functions (quadruple zeta for CCSD(T)), on ωB97X-D3(BJ) structures, with a shared spin–orbit shift and, unless the value is vertical, zero-point energy. A member may never have been made. Each ion has the lowest form that any start reached. Other isomers weren't searched for, and may lie lower. The check that follows covers only the members that are marked as within it. On 16 measured thresholds of dissociative ionisation (of halomethanes, three hydrides and three carbonyls), ωB97M-V is off by a mean of 0.25 eV (2.1%), which passes the limit of 3% that was set beforehand, as do its trends."], "members": [{"member": "e⁻ + GeH2(C2H4) → GeH2⁺ (as loosely held pieces) + C2H4 + 2 e⁻ (L = C2H4, ethylene)", "note": "GeH2⁺ has 2 stretched or broken Ge–H bonds (2.19 Å) and 1 new H–H contact at a bonding distance (0.77 Å). Without the long bonds, its pieces are Ge (Hirshfeld charge +0.82) and H2 (Hirshfeld charge +0.18). So this value isn't comparable with an intact ion's.", "ωB97M-V": 9.4, "PBE0-D3(BJ)": 9.72, "r²SCAN-D4": 9.91, "B2GP-PLYP-D3(BJ)": 9.52, "CCSD(T)": 9.59}, {"member": "e⁻ + GeH2(CO) → GeH2⁺ (as loosely held pieces) + CO + 2 e⁻ (L = CO, carbonyl)", "note": "GeH2⁺ has 2 stretched or broken Ge–H bonds (2.19 Å) and 1 new H–H contact at a bonding distance (0.77 Å). Without the long bonds, its pieces are Ge (Hirshfeld charge +0.82) and H2 (Hirshfeld charge +0.18). So this value isn't comparable with an intact ion's.", "ωB97M-V": 9.35, "PBE0-D3(BJ)": 9.72, "r²SCAN-D4": 9.95, "B2GP-PLYP-D3(BJ)": 9.47, "CCSD(T)": 9.51}, {"member": "e⁻ + GeH2(PH3) → GeH2⁺ (as loosely held pieces) + PH3 + 2 e⁻ (L = PH3, phosphine)", "note": "GeH2⁺ has 2 stretched or broken Ge–H bonds (2.19 Å) and 1 new H–H contact at a bonding distance (0.77 Å). Without the long bonds, its pieces are Ge (Hirshfeld charge +0.82) and H2 (Hirshfeld charge +0.18). So this value isn't comparable with an intact ion's.", "ωB97M-V": 9.49, "PBE0-D3(BJ)": 9.79, "r²SCAN-D4": 9.94, "B2GP-PLYP-D3(BJ)": 9.63, "CCSD(T)": 9.68}, {"member": "e⁻ + GeH2(PMe3) → GeH2⁺ (as loosely held pieces) + PMe3 + 2 e⁻ (L = PMe3, trimethylphosphine)", "note": "GeH2⁺ has 2 stretched or broken Ge–H bonds (2.19 Å) and 1 new H–H contact at a bonding distance (0.77 Å). Without the long bonds, its pieces are Ge (Hirshfeld charge +0.82) and H2 (Hirshfeld charge +0.18). So this value isn't comparable with an intact ion's.", "ωB97M-V": 10.11, "PBE0-D3(BJ)": 10.43, "r²SCAN-D4": 10.58, "B2GP-PLYP-D3(BJ)": 10.28, "CCSD(T)": 10.32}, {"member": "e⁻ + GeH2(AsH3) → GeH2⁺ (as loosely held pieces) + AsH3 + 2 e⁻ (L = AsH3, arsine)", "note": "GeH2⁺ has 2 stretched or broken Ge–H bonds (2.19 Å) and 1 new H–H contact at a bonding distance (0.77 Å). Without the long bonds, its pieces are Ge (Hirshfeld charge +0.82) and H2 (Hirshfeld charge +0.18). So this value isn't comparable with an intact ion's.", "ωB97M-V": 9.34, "PBE0-D3(BJ)": 9.6, "r²SCAN-D4": 9.72, "B2GP-PLYP-D3(BJ)": 9.48, "CCSD(T)": 9.52}, {"member": "e⁻ + GeH2(NH3) → GeH2⁺ (as loosely held pieces) + NH3 + 2 e⁻ (L = NH3, ammine)", "note": "GeH2⁺ has 2 stretched or broken Ge–H bonds (2.19 Å) and 1 new H–H contact at a bonding distance (0.77 Å). Without the long bonds, its pieces are Ge (Hirshfeld charge +0.82) and H2 (Hirshfeld charge +0.18). So this value isn't comparable with an intact ion's.", "ωB97M-V": 9.62, "PBE0-D3(BJ)": 9.78, "r²SCAN-D4": 9.92, "B2GP-PLYP-D3(BJ)": 9.66, "CCSD(T)": 9.76}, {"member": "e⁻ + GeH2(NHMe2) → GeH2⁺ (as loosely held pieces) + HNMe2 + 2 e⁻ (L = NHMe2, dimethylamine)", "note": "GeH2⁺ has 2 stretched or broken Ge–H bonds (2.19 Å) and 1 new H–H contact at a bonding distance (0.77 Å). Without the long bonds, its pieces are Ge (Hirshfeld charge +0.82) and H2 (Hirshfeld charge +0.18). So this value isn't comparable with an intact ion's.", "ωB97M-V": 9.9, "PBE0-D3(BJ)": 10.05, "r²SCAN-D4": 10.22, "B2GP-PLYP-D3(BJ)": 9.99, "CCSD(T)": 10.11}, {"member": "e⁻ + GeH2(NMe3) → GeH2⁺ (as loosely held pieces) + NMe3 + 2 e⁻ (L = NMe3, trimethylamine)", "note": "GeH2⁺ has 2 stretched or broken Ge–H bonds (2.19 Å) and 1 new H–H contact at a bonding distance (0.77 Å). Without the long bonds, its pieces are Ge (Hirshfeld charge +0.82) and H2 (Hirshfeld charge +0.18). So this value isn't comparable with an intact ion's.", "ωB97M-V": 9.89, "PBE0-D3(BJ)": 10.01, "r²SCAN-D4": 10.18, "B2GP-PLYP-D3(BJ)": 10.01, "CCSD(T)": 10.13}, {"member": "e⁻ + GeH2(py) → GeH2⁺ (as loosely held pieces) + pyridine + 2 e⁻ (L = py, pyridine)", "note": "GeH2⁺ has 2 stretched or broken Ge–H bonds (2.19 Å) and 1 new H–H contact at a bonding distance (0.77 Å). Without the long bonds, its pieces are Ge (Hirshfeld charge +0.82) and H2 (Hirshfeld charge +0.18). So this value isn't comparable with an intact ion's.", "ωB97M-V": 9.75, "PBE0-D3(BJ)": 9.92, "r²SCAN-D4": 10.08, "B2GP-PLYP-D3(BJ)": 9.86, "CCSD(T)": 9.95}, {"member": "e⁻ + GeH2(NCMe) → GeH2⁺ (as loosely held pieces) + MeCN + 2 e⁻ (L = NCMe, acetonitrile)", "note": "GeH2⁺ has 2 stretched or broken Ge–H bonds (2.19 Å) and 1 new H–H contact at a bonding distance (0.77 Å). Without the long bonds, its pieces are Ge (Hirshfeld charge +0.82) and H2 (Hirshfeld charge +0.18). So this value isn't comparable with an intact ion's.", "ωB97M-V": 9.37, "PBE0-D3(BJ)": 9.56, "r²SCAN-D4": 9.72, "B2GP-PLYP-D3(BJ)": 9.45, "CCSD(T)": 9.52}, {"member": "e⁻ + GeH2(OH2) → GeH2⁺ (as loosely held pieces) + H2O + 2 e⁻ (L = OH2, aqua)", "note": "GeH2⁺ has 2 stretched or broken Ge–H bonds (2.19 Å) and 1 new H–H contact at a bonding distance (0.77 Å). Without the long bonds, its pieces are Ge (Hirshfeld charge +0.82) and H2 (Hirshfeld charge +0.18). So this value isn't comparable with an intact ion's.", "ωB97M-V": 9.22, "PBE0-D3(BJ)": 9.32, "r²SCAN-D4": 9.48, "B2GP-PLYP-D3(BJ)": 9.22, "CCSD(T)": 9.33}, {"member": "e⁻ + GeH2(OMe2) → GeH2⁺ (as loosely held pieces) + Me2O + 2 e⁻ (L = OMe2, dimethyl ether)", "note": "GeH2⁺ has 2 stretched or broken Ge–H bonds (2.19 Å) and 1 new H–H contact at a bonding distance (0.77 Å). Without the long bonds, its pieces are Ge (Hirshfeld charge +0.82) and H2 (Hirshfeld charge +0.18). So this value isn't comparable with an intact ion's.", "ωB97M-V": 9.42, "PBE0-D3(BJ)": 9.49, "r²SCAN-D4": 9.67, "B2GP-PLYP-D3(BJ)": 9.48, "CCSD(T)": 9.58}, {"member": "e⁻ + GeH2(thf) → GeH2⁺ (as loosely held pieces) + THF + 2 e⁻ (L = thf, tetrahydrofuran)", "note": "GeH2⁺ has 2 stretched or broken Ge–H bonds (2.19 Å) and 1 new H–H contact at a bonding distance (0.77 Å). Without the long bonds, its pieces are Ge (Hirshfeld charge +0.82) and H2 (Hirshfeld charge +0.18). So this value isn't comparable with an intact ion's.", "ωB97M-V": 9.49, "PBE0-D3(BJ)": 9.57, "r²SCAN-D4": 9.74, "B2GP-PLYP-D3(BJ)": 9.56, "CCSD(T)": 9.66}, {"member": "e⁻ + GeH2(SMe2) → GeH2⁺ (as loosely held pieces) + Me2S + 2 e⁻ (L = SMe2, dimethyl sulfide)", "note": "GeH2⁺ has 2 stretched or broken Ge–H bonds (2.19 Å) and 1 new H–H contact at a bonding distance (0.77 Å). Without the long bonds, its pieces are Ge (Hirshfeld charge +0.82) and H2 (Hirshfeld charge +0.18). So this value isn't comparable with an intact ion's.", "ωB97M-V": 9.67, "PBE0-D3(BJ)": 9.9, "r²SCAN-D4": 10.06, "B2GP-PLYP-D3(BJ)": 9.77, "CCSD(T)": 9.84}], "agreement": {"margin": 0.05, "all methods": {"on_each_member's_sign": {"agree": 14, "disagree": 0}, "on_each_pair's_order": {"agree": 68, "disagree": 5, "too_close_to_tell": 18}}, "PBE0-D3(BJ) against ωB97M-V": {"on_each_member's_sign": {"agree": 14, "disagree": 0}, "on_each_pair's_order": {"agree": 73, "disagree": 4, "too_close_to_tell": 14}, "mean_difference": 0.203, "mean_absolute_difference_as_percent_of_the_mean_size": 2.1, "mean_absolute_difference_in_changes_between_members_as_percent_of_their_mean_size": 38.8}, "r²SCAN-D4 against ωB97M-V": {"on_each_member's_sign": {"agree": 14, "disagree": 0}, "on_each_pair's_order": {"agree": 69, "disagree": 3, "too_close_to_tell": 19}, "mean_difference": 0.368, "mean_absolute_difference_as_percent_of_the_mean_size": 3.8, "mean_absolute_difference_in_changes_between_members_as_percent_of_their_mean_size": 40.7}, "B2GP-PLYP-D3(BJ) against ωB97M-V": {"on_each_member's_sign": {"agree": 14, "disagree": 0}, "on_each_pair's_order": {"agree": 76, "disagree": 0, "too_close_to_tell": 15}, "mean_difference": 0.0971, "mean_absolute_difference_as_percent_of_the_mean_size": 1.0, "mean_absolute_difference_in_changes_between_members_as_percent_of_their_mean_size": 17.2}, "CCSD(T) against ωB97M-V": {"on_each_member's_sign": {"agree": 14, "disagree": 0}, "on_each_pair's_order": {"agree": 81, "disagree": 0, "too_close_to_tell": 10}, "mean_difference": 0.177, "mean_absolute_difference_as_percent_of_the_mean_size": 1.9, "mean_absolute_difference_in_changes_between_members_as_percent_of_their_mean_size": 12.9}}}, {"quantity": "the threshold at 0 K of dissociative attachment, with the electron on what remains, in eV", "methods_and_checks": ["A threshold is the least energy that an electron has to bring for the parts at rest, with no barrier or resonance calculated, and a negative one means that the step gives out energy. Single points in PySCF, in a triple-zeta basis with diffuse functions (quadruple zeta for CCSD(T)), on ωB97X-D3(BJ) structures, with a shared spin–orbit shift and, unless the value is vertical, zero-point energy. A member may never have been made. Each ion has the lowest form that any start reached. Other isomers weren't searched for, and may lie lower. Thresholds of attachment aren't checked against measurements."], "members": [{"member": "e⁻ + GeH2(C2H4) → GeH2⁻ + C2H4 (L = C2H4, ethylene)", "ωB97M-V": -0.35, "PBE0-D3(BJ)": -0.24, "r²SCAN-D4": -0.29, "B2GP-PLYP-D3(BJ)": -0.25, "CCSD(T)": -0.36}, {"member": "e⁻ + GeH2(CO) → GeH2⁻ + CO (L = CO, carbonyl)", "ωB97M-V": -0.4, "PBE0-D3(BJ)": -0.24, "r²SCAN-D4": -0.24, "B2GP-PLYP-D3(BJ)": -0.29, "CCSD(T)": -0.44}, {"member": "e⁻ + GeH2(PH3) → GeH2⁻ + PH3 (L = PH3, phosphine)", "ωB97M-V": -0.26, "PBE0-D3(BJ)": -0.17, "r²SCAN-D4": -0.26, "B2GP-PLYP-D3(BJ)": -0.14, "CCSD(T)": -0.27}, {"member": "e⁻ + GeH2(PMe3) → GeH2⁻ + PMe3 (L = PMe3, trimethylphosphine)", "ωB97M-V": 0.36, "PBE0-D3(BJ)": 0.47, "r²SCAN-D4": 0.39, "B2GP-PLYP-D3(BJ)": 0.51, "CCSD(T)": 0.37}, {"member": "e⁻ + GeH2(AsH3) → GeH2⁻ + AsH3 (L = AsH3, arsine)", "ωB97M-V": -0.41, "PBE0-D3(BJ)": -0.36, "r²SCAN-D4": -0.48, "B2GP-PLYP-D3(BJ)": -0.29, "CCSD(T)": -0.43}, {"member": "e⁻ + GeH2(NH3) → GeH2⁻ + NH3 (L = NH3, ammine)", "ωB97M-V": -0.13, "PBE0-D3(BJ)": -0.18, "r²SCAN-D4": -0.27, "B2GP-PLYP-D3(BJ)": -0.11, "CCSD(T)": -0.19}, {"member": "e⁻ + GeH2(NHMe2) → GeH2⁻ + HNMe2 (L = NHMe2, dimethylamine)", "ωB97M-V": 0.15, "PBE0-D3(BJ)": 0.09, "r²SCAN-D4": 0.02, "B2GP-PLYP-D3(BJ)": 0.22, "CCSD(T)": 0.16}, {"member": "e⁻ + GeH2(NMe3) → GeH2⁻ + NMe3 (L = NMe3, trimethylamine)", "ωB97M-V": 0.14, "PBE0-D3(BJ)": 0.05, "r²SCAN-D4": -0.01, "B2GP-PLYP-D3(BJ)": 0.24, "CCSD(T)": 0.17}, {"member": "e⁻ + GeH2(py) → GeH2⁻ + pyridine (L = py, pyridine)", "ωB97M-V": 0.0, "PBE0-D3(BJ)": -0.04, "r²SCAN-D4": -0.11, "B2GP-PLYP-D3(BJ)": 0.09, "CCSD(T)": 0.0}, {"member": "e⁻ + GeH2(NCMe) → GeH2⁻ + MeCN (L = NCMe, acetonitrile)", "ωB97M-V": -0.38, "PBE0-D3(BJ)": -0.4, "r²SCAN-D4": -0.47, "B2GP-PLYP-D3(BJ)": -0.32, "CCSD(T)": -0.43}, {"member": "e⁻ + GeH2(OH2) → GeH2⁻ + H2O (L = OH2, aqua)", "ωB97M-V": -0.53, "PBE0-D3(BJ)": -0.64, "r²SCAN-D4": -0.72, "B2GP-PLYP-D3(BJ)": -0.55, "CCSD(T)": -0.62}, {"member": "e⁻ + GeH2(OMe2) → GeH2⁻ + Me2O (L = OMe2, dimethyl ether)", "ωB97M-V": -0.33, "PBE0-D3(BJ)": -0.47, "r²SCAN-D4": -0.53, "B2GP-PLYP-D3(BJ)": -0.29, "CCSD(T)": -0.37}, {"member": "e⁻ + GeH2(thf) → GeH2⁻ + THF (L = thf, tetrahydrofuran)", "ωB97M-V": -0.26, "PBE0-D3(BJ)": -0.39, "r²SCAN-D4": -0.46, "B2GP-PLYP-D3(BJ)": -0.21, "CCSD(T)": -0.29}, {"member": "e⁻ + GeH2(SMe2) → GeH2⁻ + Me2S (L = SMe2, dimethyl sulfide)", "ωB97M-V": -0.08, "PBE0-D3(BJ)": -0.06, "r²SCAN-D4": -0.14, "B2GP-PLYP-D3(BJ)": 0.01, "CCSD(T)": -0.11}], "agreement": {"margin": 0.05, "all methods": {"on_each_member's_sign": {"agree": 10, "disagree": 1, "too_close_to_tell": 3}, "on_each_pair's_order": {"agree": 68, "disagree": 5, "too_close_to_tell": 18}}, "PBE0-D3(BJ) against ωB97M-V": {"on_each_member's_sign": {"agree": 12, "disagree": 0, "too_close_to_tell": 2}, "on_each_pair's_order": {"agree": 73, "disagree": 4, "too_close_to_tell": 14}, "mean_difference": -0.00714, "mean_absolute_difference_as_percent_of_the_mean_size": 31.2, "mean_absolute_difference_in_changes_between_members_as_percent_of_their_mean_size": 38.8}, "r²SCAN-D4 against ωB97M-V": {"on_each_member's_sign": {"agree": 11, "disagree": 0, "too_close_to_tell": 3}, "on_each_pair's_order": {"agree": 69, "disagree": 3, "too_close_to_tell": 19}, "mean_difference": -0.0779, "mean_absolute_difference_as_percent_of_the_mean_size": 42.1, "mean_absolute_difference_in_changes_between_members_as_percent_of_their_mean_size": 41.1}, "B2GP-PLYP-D3(BJ) against ωB97M-V": {"on_each_member's_sign": {"agree": 12, "disagree": 0, "too_close_to_tell": 2}, "on_each_pair's_order": {"agree": 76, "disagree": 0, "too_close_to_tell": 15}, "mean_difference": 0.0786, "mean_absolute_difference_as_percent_of_the_mean_size": 30.2, "mean_absolute_difference_in_changes_between_members_as_percent_of_their_mean_size": 17.4}, "CCSD(T) against ωB97M-V": {"on_each_member's_sign": {"agree": 13, "disagree": 0, "too_close_to_tell": 1}, "on_each_pair's_order": {"agree": 81, "disagree": 0, "too_close_to_tell": 10}, "mean_difference": -0.0236, "mean_absolute_difference_as_percent_of_the_mean_size": 11.4, "mean_absolute_difference_in_changes_between_members_as_percent_of_their_mean_size": 12.4}}}]}